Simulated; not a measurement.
{"material": "amorphous Ni₅₉Zr₃₄Cu₇", "nominal_atomic_percent": {"Cu": 7.0, "Ni": 59.0, "Zr": 34.0}, "how_its_cells_were_made": "The learned potential PET-MAD-S 1.6 cooled 6 melts of about 100 atoms (starting temperature 1800 to 2000 K) at 14 to 15 K/ps, with its pressure corrected to DFT's, to 45% of their starting temperature, and then to 300 K in a few ps. VASP, in r²SCAN at one k-point, without spin, then relaxed each glass's atoms and volume at 0 K. So fast a quench leaves more disorder than a real glass has, and the composition may really crystallise or unmix.", "cell": "Number 1 of 6. One cell's values scatter about the glass's.", "atoms_in_the_cell": {"Cu": 6, "Ni": 57, "Zr": 33}, "structure": {"method": "A learned potential's quench, relaxed in r²SCAN by VASP.", "cubic_cell_side_angstrom": 11.184, "positions_angstrom": {"Cu": [[2.49, 1.25, 0.06], [8.45, 7.53, 4.34], [6.16, 6.43, 3.24], [4.84, 2.4, 10.81], [7.18, 2.5, 4.59], [4.39, 10.47, 4.03]], "Ni": [[11.13, 4.39, 9.39], [3.92, 4.97, 10.16], [6.48, 0.57, 0.48], [0.36, 0.51, 3.69], [4.69, 5.94, 5.38], [0.57, 9.54, 2.21], [8.99, 1.41, 10.91], [4.21, 10.9, 0.59], [2.89, 6.02, 0.77], [2.18, 4.47, 5.05], [4.03, 7.96, 3.62], [6.11, 9.46, 7.4], [4.96, 7.24, 1.08], [0.16, 2.11, 10.54], [7.23, 2.93, 10.82], [10.45, 7.83, 3.08], [9.68, 5.32, 7.26], [9.94, 3.32, 3.21], [7.36, 8.19, 9.11], [0.01, 2.36, 7.8], [7.93, 4.6, 3.35], [5.63, 3.91, 3.28], [3.44, 4.68, 7.32], [4.01, 0.6, 9.48], [2.31, 2.47, 6.69], [11.02, 7.96, 5.42], [2.75, 1.16, 4.59], [1.46, 4.19, 0.14], [3.49, 7.58, 10.29], [9.18, 1.12, 4.14], [1.53, 7.27, 3.46], [2.67, 8.42, 8.17], [8.18, 10.3, 8.09], [5.83, 6.57, 10.09], [10.09, 0.45, 9.02], [0.84, 4.62, 7.12], [7.77, 5.19, 10.6], [0.91, 0.5, 6.25], [10.31, 1.2, 1.75], [7.01, 2.63, 6.98], [10.44, 10.21, 5.23], [8.08, 10.02, 5.3], [2.57, 9.98, 9.98], [6.86, 0.09, 3.41], [4.66, 2.09, 7.67], [0.84, 4.75, 2.85], [0.04, 7.07, 7.76], [1.39, 0.62, 8.82], [9.13, 3.4, 5.8], [0.88, 8.22, 10.1], [3.52, 3.64, 1.2], [9.99, 8.53, 0.64], [2.43, 0.04, 2.36], [7.26, 7.8, 0.3], [7.49, 5.96, 8.26], [9.92, 9.01, 9.3], [3.87, 8.82, 6.06]], "Zr": [[9.22, 10.06, 2.82], [3.36, 11.03, 7.2], [0.52, 6.66, 1.07], [5.88, 4.75, 0.93], [5.22, 9.4, 9.97], [9.27, 0.88, 6.65], [8.3, 10.17, 10.85], [0.33, 2.7, 5.11], [6.64, 0.98, 9.04], [0.33, 10.73, 11.13], [10.45, 5.6, 4.64], [1.44, 2.4, 2.18], [7.2, 5.17, 5.77], [6.11, 0.41, 5.85], [8.65, 6.47, 1.85], [1.87, 6.03, 9.15], [8.95, 3.31, 8.71], [0.43, 9.63, 7.62], [5.78, 4.09, 8.77], [9.65, 6.55, 9.87], [8.79, 7.98, 6.97], [4.69, 1.51, 2.42], [2.15, 6.84, 6.0], [2.47, 2.95, 9.17], [6.09, 8.41, 5.06], [4.41, 3.15, 5.34], [3.47, 5.5, 3.1], [7.85, 2.1, 2.07], [4.89, 7.03, 7.8], [10.04, 3.85, 0.65], [2.84, 8.8, 1.38], [1.85, 9.72, 4.51], [5.97, 9.4, 1.99]]}}, "density": {"method": "The volume that VASP's r²SCAN gave after the learned potential's quench.", "known_error": "Against 31 measured amorphous metals it was 3% high on average, and its root-mean-square error in a change was 9%.", "g_per_cm3": 8.0}, "resistivity": {"method": "Calculated by the Kubo–Greenwood formula, in r²SCAN without spin, by our plane-wave PAW DFT code, at 500 eV on a shifted 3×3×3 mesh. The formula's delta function is broadened to a half-width of 0.1 eV at 1/e of its height. The conductivity is averaged over the axes. The structure is VASP's relaxed one, with no thermal motion, so the temperature enters only by the Fermi function. Spin–orbit coupling, localisation beyond the cell, and a real sample's impurities, voids and surfaces are left out.", "known_error": "It narrowly missed our bar on 93 measured amorphous metals with under 40% of Mn, Fe and Co. It was about 10% low on average, and the root-mean-square error of the logarithm was 26% (32% among films), against 53% for one constant. By a split made afterwards, the 71 that are based on transition metals give 21% against 28%, with 83% of clearly different pairs in the right order, where our bar is 85%. All ten that measure over 300 µΩ cm came out at 0.4 to 0.7 of that. Only one of the 93 held nitrogen, and none was a boride or phosphide of an early transition metal.", "at_300_k_microohm_cm": 179.0, "at_other_broadenings_microohm_cm": {"0.05 eV": 199.0, "0.2 eV": 173.0, "0.4 eV": 171.0}, "notes_on_the_results": {"cautions": ["Among the checked alloys that were calculated at 100 to 200 µΩ cm, one constant did as well as this method (22%), so a small difference from another such alloy may not be real."]}}, "density_of_states": {"method": "Our sums over the same levels, in r²SCAN without spin, by our plane-wave PAW DFT code, each broadened by exp(−x²/s²) with s = 0.15 eV, and counting both spins.", "known_error": "It wasn't checked against measurements. A measured Sommerfeld coefficient is larger than the bare one, by the electrons' coupling to vibrations and spins.", "at_the_fermi_level_per_ev_and_atom": 0.67}, "run_times": ["r²SCAN ground state and Kubo–Greenwood sums in our DFT code (96 atoms): 272 s on 16 vCPUs (AMD EPYC)."]}